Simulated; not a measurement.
{"material": "amorphous SiO₂/largely crystalline HfO₂ with an oxide layer of 75% Mg and 25% B", "family": "dipole layers between amorphous silica and largely crystalline hafnia", "design": {"dopant": "Mg", "codopant": "B", "share": 25}, "added_cations_1e14_per_cm2": {"B": 1.81, "Mg": 5.44}, "method": "Learned potentials made this structure. NEP89 quenched the two films, and PET-MAD relaxed them, and then, with every mass set to 25 u, melted the middle of the stack at 5000 K, held it at 3200 K for 4.5 ps, cooled it to 1400 K in 9 ps and then to 100 K, and relaxed it. r²SCAN at 500 eV (PAW, Γ point, dipole correction) then relaxed it for up to 12 steps, towards 0.12 eV/Å. Atoms tagged 0 stayed where the potentials put them, and those tagged 2 moved as one body. The undoped stacks' and crystalline oxides' values were calculated beforehand in the DFT code, with the same PAW files. A threshold shift is the vacuum step of a blank, which is the same stack with a layer of HfO₂, less this stack's.", "check_against_measurements": "This method missed its check: for six elements, differences between mean shifts were 0.32 V off, where 0.25 was allowed and predicting no change gives 0.44. That supports a large change's direction, and not its size. The other quantities are unchecked.", "limits": "There is no silicon channel, gate metal or fixed charge, and the layer was put at the interface by hand. The potentials have no explicit long-range electrostatics. PET-MAD's energies favour large dipoles more than r²SCAN's do, so it probably exaggerates differences between layers. The slab's free faces can set its gap. The melt's height is fixed by an assumed volume for each oxide, which the added thickness mostly repeats.", "note": "This is one small glass. Its step scatters from glass to glass by 0.6 to 1.2 V, depending on the layer, so only the mean of many is a prediction. A state's shares are as the DFT code divides it among the atoms, and another division would give other shares.", "zero_of_the_shifts": "The blank only adds HfO₂ to HfO₂, which should shift nothing, yet its vacuum step lies 0.26 ± 0.05 V from that of the stack with no layer, for an unknown cause. So the zero of these shifts is unsure by about that much, and those from the blank were mostly more negative than the measured ones. This layer's mean shift is negative from the blank and positive from the stack with no layer, so the calculation doesn't show which way it moves a threshold.", "threshold_shift_of_all_cells_V": {"mean": -0.248, "standard_error": 0.075, "cells": 127, "mean_from_the_stack_with_no_layer": 0.017}, "r2SCAN": {"vacuum_step_hafnia_less_silica_eV": -0.145, "slab_gap_eV": 4.046, "highest_filled_state_shares": {"Si": 0.0, "O": 0.95, "Hf": 0.05, "Mg": 0.0, "B": 0.0}, "lowest_empty_state_shares": {"Si": 0.33, "O": 0.64, "Hf": 0.01, "Mg": 0.03, "B": 0.0}, "threshold_shift_V": -1.383, "largest_force_left_eV_per_angstrom": 0.081, "dopants": {"B": {"effective_coordination_number": 2.87, "oxygen_bond_angstrom": 1.366, "share_of_its_oxygens_on_Si": 0.0, "share_of_its_oxygens_on_Hf": 0.67}, "Mg": {"effective_coordination_number": 3.9, "oxygen_bond_angstrom": 1.992, "share_of_its_oxygens_on_Si": 0.44, "share_of_its_oxygens_on_Hf": 0.56}}, "Si_O_Si_bridges": 41, "oxygens_on_one_Si": 13, "O_O_bonds": 0}, "structure_from_the_learned_potentials": {"cell_angstrom": [10.5, 10.5, 28.0], "elements": "Si O O O O O O O O O Si O Si O O Si Si Si O O O O Si O O O O O Si O O Si O O O Si Si O O O O O O O O Si O Si O O Si Si Si O Si Si Si Si O O Si O O Si O O O Si O O Si O O O Hf Hf Hf O O Hf Hf O O O O Hf O O O Hf O O Hf O O O Hf O O Hf Hf Hf O Hf O O O O Hf O Hf O O O Hf Hf O O O O Hf O Hf O Hf O O O O Hf O O O O O O O Hf O O O O Hf Hf O Mg O B O O O O O Mg Mg Mg Mg O O Mg B", "tags": "10111111100010110000100100100100111111000100100010111111100011001100011121121111111122221112121212122121122122222111212221212212122211211121122211111111111111111", "positions_angstrom": [[3.983, 8.02, 13.869], [1.604, 3.578, 8.546], [8.914, 1.716, 9.491], [10.228, 3.644, 10.416], [5.471, 8.489, 14.364], [8.166, 9.709, 9.749], [7.264, 0.944, 11.549], [4.091, 6.448, 14.26], [5.744, 9.658, 10.506], [5.848, 6.997, 8.909], [1.526, 3.075, 7.013], [8.261, 9.441, 5.282], [9.137, 2.532, 10.877], [1.726, 1.472, 6.948], [9.714, 6.346, 11.69], [0.403, 6.181, 12.846], [8.939, 3.014, 5.928], [4.393, 4.19, 6.955], [9.164, 0.213, 7.405], [5.529, 4.785, 5.897], [4.091, 1.331, 10.148], [5.599, 0.946, 6.11], [9.341, 0.075, 5.787], [0.053, 7.196, 14.025], [7.541, 5.536, 7.466], [2.897, 3.779, 6.349], [4.477, 2.829, 12.332], [0.413, 10.182, 5.525], [8.28, 0.438, 8.725], [1.751, 6.693, 12.068], [4.138, 5.215, 8.188], [7.196, 8.347, 5.914], [0.81, 5.721, 9.71], [7.916, 8.936, 12.287], [0.748, 0.017, 10.203], [0.743, 0.493, 11.785], [1.152, 9.175, 9.371], [4.187, 10.209, 16.501], [1.435, 9.415, 7.765], [3.192, 10.084, 5.877], [8.231, 4.339, 5.225], [10.116, 1.71, 11.971], [5.116, 2.912, 7.651], [6.744, 0.899, 8.44], [8.466, 6.515, 9.588], [7.1, 5.345, 5.907], [7.702, 2.66, 6.952], [7.386, 6.855, 8.41], [2.457, 8.56, 10.107], [7.171, 6.848, 5.226], [1.168, 4.13, 9.96], [4.932, 5.766, 9.516], [3.314, 2.252, 11.383], [5.892, 4.837, 10.343], [4.99, 0.158, 9.54], [10.02, 6.654, 10.106], [7.314, 9.913, 11.172], [1.708, 10.411, 6.509], [7.702, 8.119, 7.444], [9.097, 1.572, 5.136], [2.723, 9.531, 16.099], [3.803, 8.264, 12.286], [4.488, 10.1, 8.106], [6.295, 1.896, 7.249], [10.458, 8.107, 9.573], [0.238, 9.879, 12.828], [5.653, 8.899, 5.932], [4.717, 10.113, 6.497], [10.487, 3.394, 6.439], [2.399, 3.554, 10.893], [2.906, 7.46, 11.218], [3.759, 6.34, 10.472], [4.654, 6.059, 22.864], [3.605, 6.202, 18.826], [6.509, 4.372, 18.193], [6.093, 9.562, 21.337], [1.197, 2.07, 17.164], [8.362, 3.592, 18.26], [1.061, 5.946, 19.171], [7.819, 0.911, 18.714], [2.625, 7.933, 18.856], [6.486, 0.754, 17.23], [6.534, 8.237, 16.814], [6.38, 6.103, 19.191], [2.212, 6.061, 22.812], [0.842, 2.562, 21.332], [9.905, 9.561, 22.863], [4.978, 0.812, 21.046], [6.102, 2.314, 19.191], [6.312, 6.457, 14.914], [8.107, 10.346, 14.888], [10.227, 7.812, 21.049], [7.325, 7.899, 18.613], [4.979, 7.81, 21.05], [6.687, 5.263, 16.439], [10.228, 4.312, 21.048], [9.265, 8.854, 13.883], [2.212, 2.562, 22.805], [2.162, 8.262, 16.931], [8.759, 4.31, 22.44], [6.096, 2.561, 21.342], [9.893, 4.943, 18.313], [9.905, 6.061, 22.863], [6.129, 9.91, 15.704], [6.334, 9.801, 19.272], [4.978, 4.31, 21.049], [2.254, 0.809, 20.85], [0.813, 3.356, 18.744], [0.844, 6.062, 21.337], [2.212, 9.565, 22.81], [3.506, 4.309, 22.438], [7.463, 2.564, 22.819], [7.506, 4.307, 20.856], [2.895, 9.001, 14.581], [2.713, 4.495, 18.81], [10.438, 9.652, 17.548], [7.506, 0.817, 20.856], [4.531, 3.993, 17.6], [7.505, 7.811, 20.856], [4.653, 9.56, 22.861], [3.506, 0.81, 22.435], [9.918, 1.109, 17.782], [6.093, 6.06, 21.339], [6.182, 1.009, 14.341], [3.507, 7.81, 22.439], [7.463, 9.565, 22.81], [8.653, 9.536, 18.51], [2.256, 4.313, 20.851], [0.943, 9.199, 19.189], [8.758, 7.811, 22.439], [9.907, 2.56, 22.86], [10.227, 0.811, 21.045], [8.05, 7.282, 14.599], [2.222, 1.19, 12.018], [4.654, 2.559, 22.864], [8.205, 2.175, 14.082], [9.886, 8.745, 15.906], [4.623, 0.651, 18.485], [7.463, 6.062, 22.812], [3.055, 1.842, 18.155], [8.888, 6.741, 18.058], [2.256, 7.811, 20.855], [0.843, 9.561, 21.336], [8.759, 0.811, 22.44], [0.646, 2.632, 15.373], [4.479, 4.55, 13.426], [10.348, 5.203, 16.466], [3.786, 3.962, 16.419], [8.033, 3.4, 11.639], [0.499, 4.672, 13.427], [3.762, 9.489, 19.033], [2.4, 4.133, 16.776], [4.122, 3.842, 15.166], [10.005, 2.794, 13.782], [7.292, 5.176, 11.606], [6.538, 2.334, 12.669], [1.191, 4.505, 15.273], [1.563, 0.137, 16.44], [6.35, 5.232, 13.347], [9.45, 6.84, 15.968], [7.568, 1.066, 14.426]]}, "structure_after_r2SCAN": {"cell_angstrom": [10.5, 10.5, 28.0], "elements": "Si O O O O O O O O O Si O Si O O Si Si Si O O O O Si O O O O O Si O O Si O O O Si Si O O O O O O O O Si O Si O O Si Si Si O Si Si Si Si O O Si O O Si O O O Si O O Si O O O Hf Hf Hf O O Hf Hf O O O O Hf O O O Hf O O Hf O O O Hf O O Hf Hf Hf O Hf O O O O Hf O Hf O O O Hf Hf O O O O Hf O Hf O Hf O O O O Hf O O O O O O O Hf O O O O Hf Hf O Mg O B O O O O O Mg Mg Mg Mg O O Mg B", "tags": "10111111100010110000100100100100111111000100100010111111100011001100011121121111111122221112121212122121122122222111212221212212122211211121122211111111111111111", "positions_angstrom": [[4.046, 8.127, 13.725], [1.604, 3.578, 8.546], [8.953, 1.717, 9.446], [10.233, 3.655, 10.389], [5.537, 8.586, 14.205], [8.181, 9.694, 9.716], [7.327, 0.972, 11.461], [4.118, 6.558, 14.141], [5.77, 9.675, 10.493], [5.848, 6.997, 8.909], [1.526, 3.075, 7.013], [8.261, 9.441, 5.282], [9.166, 2.512, 10.845], [1.726, 1.472, 6.948], [9.738, 6.419, 11.663], [0.453, 6.227, 12.778], [8.939, 3.014, 5.928], [4.393, 4.19, 6.955], [9.164, 0.213, 7.405], [5.529, 4.785, 5.897], [4.119, 1.347, 10.123], [5.599, 0.946, 6.11], [9.341, 0.075, 5.787], [0.14, 7.189, 14.004], [7.541, 5.536, 7.466], [2.897, 3.779, 6.349], [4.525, 2.874, 12.269], [0.413, 10.182, 5.525], [8.28, 0.438, 8.725], [1.794, 6.74, 12.001], [4.138, 5.215, 8.188], [7.196, 8.347, 5.914], [0.818, 5.727, 9.691], [7.942, 8.94, 12.232], [0.883, -0.009, 10.19], [0.822, 0.487, 11.76], [1.207, 9.141, 9.352], [4.247, 10.344, 16.289], [1.435, 9.415, 7.765], [3.192, 10.084, 5.877], [8.231, 4.339, 5.225], [10.179, 1.689, 11.9], [5.116, 2.912, 7.651], [6.744, 0.899, 8.44], [8.484, 6.516, 9.567], [7.1, 5.345, 5.907], [7.702, 2.66, 6.952], [7.386, 6.855, 8.41], [2.527, 8.431, 9.954], [7.171, 6.848, 5.226], [1.177, 4.136, 9.958], [4.985, 5.72, 9.497], [3.351, 2.271, 11.36], [6.006, 4.769, 10.214], [5.016, 0.17, 9.526], [10.038, 6.675, 10.077], [7.337, 9.924, 11.14], [1.708, 10.411, 6.509], [7.702, 8.119, 7.444], [9.097, 1.572, 5.136], [2.771, 9.699, 15.877], [3.876, 8.312, 12.13], [4.488, 10.1, 8.106], [6.295, 1.896, 7.249], [10.471, 8.126, 9.551], [0.311, 9.859, 12.772], [5.653, 8.899, 5.932], [4.717, 10.113, 6.497], [10.487, 3.394, 6.439], [2.413, 3.555, 10.876], [2.979, 7.423, 11.141], [3.85, 6.226, 10.537], [4.635, 6.325, 22.624], [3.625, 6.495, 18.694], [6.528, 4.56, 18.067], [6.074, 9.828, 21.098], [1.288, 2.225, 16.987], [8.356, 3.55, 18.175], [1.035, 6.136, 18.932], [7.891, 1.243, 18.465], [2.67, 8.232, 18.646], [6.565, 0.957, 16.992], [6.612, 8.341, 16.614], [6.353, 6.341, 18.975], [2.193, 6.327, 22.573], [0.823, 2.827, 21.092], [9.886, 9.827, 22.624], [4.959, 1.078, 20.806], [6.072, 2.537, 18.957], [6.343, 6.528, 14.779], [8.197, 10.384, 14.754], [10.208, 8.077, 20.81], [7.379, 8.114, 18.444], [4.96, 8.076, 20.811], [6.807, 5.355, 16.299], [10.209, 4.578, 20.808], [9.32, 8.848, 13.815], [2.193, 2.827, 22.566], [2.264, 8.408, 16.702], [8.74, 4.575, 22.201], [6.077, 2.827, 21.103], [9.874, 4.985, 18.243], [9.886, 6.326, 22.624], [6.178, 10.017, 15.556], [6.326, 10.02, 19.035], [4.959, 4.576, 20.81], [2.235, 1.074, 20.611], [0.858, 3.483, 18.62], [0.824, 6.328, 21.098], [2.193, 9.83, 22.571], [3.487, 4.574, 22.199], [7.444, 2.83, 22.58], [7.487, 4.572, 20.617], [2.962, 9.16, 14.36], [2.711, 4.826, 18.62], [10.429, 9.864, 17.334], [7.487, 1.082, 20.617], [4.556, 4.281, 17.499], [7.486, 8.076, 20.616], [4.634, 9.826, 22.622], [3.487, 1.075, 22.196], [9.959, 1.323, 17.535], [6.074, 6.326, 21.1], [6.299, 1.058, 14.145], [3.488, 8.075, 22.2], [7.444, 9.83, 22.571], [8.669, 9.786, 18.304], [2.237, 4.578, 20.612], [0.953, 9.448, 18.946], [8.738, 8.076, 22.2], [9.888, 2.825, 22.621], [10.208, 1.076, 20.806], [8.1, 7.28, 14.46], [2.282, 1.206, 12.021], [4.635, 2.824, 22.625], [8.336, 2.229, 14.022], [9.89, 8.755, 15.817], [4.71, 0.872, 18.25], [7.444, 6.328, 22.573], [3.143, 2.013, 17.826], [8.874, 6.802, 17.986], [2.236, 8.076, 20.616], [0.824, 9.827, 21.096], [8.74, 1.076, 22.201], [0.804, 2.761, 15.184], [4.508, 4.626, 13.316], [10.282, 5.188, 16.382], [3.849, 4.158, 16.299], [8.082, 3.403, 11.611], [0.55, 4.702, 13.28], [3.767, 9.774, 18.86], [2.457, 4.37, 16.593], [4.269, 3.959, 15.082], [10.106, 2.87, 13.668], [7.364, 5.183, 11.515], [6.574, 2.37, 12.593], [1.173, 4.67, 15.158], [1.594, 0.284, 16.204], [6.374, 5.305, 13.211], [9.406, 6.858, 15.932], [7.687, 1.114, 14.294]]}, "run_times": ["melt and quench of 2 cells with the learned potential PET-MAD, 64 runs (161 atoms): 2,740 to 5,607 s each on 4 vCPUs (AMD EPYC, Intel Xeon).", "r²SCAN relaxation, 128 runs (161 atoms): 110 to 922 s each on 16 vCPUs (AMD EPYC, Intel Xeon).", "HSE06 single point, 4 runs (161 atoms): 529 to 701 s each on 16 vCPUs (AMD EPYC, Intel Xeon)."]}